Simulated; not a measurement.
{"formula": "SrMg4Si2", "space_group": "P4_2/mnm", "property": "electric field gradients and quadrupole couplings", "method": {"name": "r²SCAN", "program": "dft", "known_error": "In our tests on 74 crystals, 83 quadrupole couplings of various elements lay typically 10% from the measured ones, and within 25% four times in five, though small ones can be far off."}, "notes": ["The gradients are for atoms at rest. Vzz is the tensor's principal value of largest size. A coupling is the size of eQVzz/h, for the isotope's tabulated quadrupole moment Q (Stone, IAEA, INDC(NDS)-0833, 2021)."], "caution": "Some of these results are doubtful; see the notes after them.", "structure": {"cell": {"a": 8.545, "c": 4.325}, "sites": [["Sr", "2a", 0, 0, 0], ["Mg", "8i", 0.1652, 0.5881, 0], ["Si", "4f", 0.2861, 0.2861, 0]], "relaxed_in": "r²SCAN", "starting_structure": "a calculated one from the Alexandria database"}, "values": {"sites": {"Sr": {"Vzz_1e21_V_per_m2": 0.44, "asymmetry": 0.08, "isotope": "87Sr", "quadrupole_coupling_size_MHz": 3.22, "highest_NQR_line_MHz": 0.536}, "Mg": {"Vzz_1e21_V_per_m2": 0.74, "asymmetry": 0.75, "Vzz_axis": "at right angles to c", "isotope": "25Mg", "quadrupole_coupling_size_MHz": 3.58, "highest_NQR_line_MHz": 0.987}, "Si": {"Vzz_1e21_V_per_m2": 2.18, "asymmetry": 0.28}}}, "ground_state": {"method": "r²SCAN", "program": "dft", "energy_above_hull_meV_per_atom": 33, "magnetic_order": "none"}, "notes_on_the_results": {"notes": ["At Sr and Si, a coarser mesh of k-points may change the gradient by up to a quarter, or by 0.04 × 10²¹ V/m² where it is small."]}, "run_times": {"this_property": ["r²SCAN single point with electric field gradients (14 atoms, 576 k-points): 7 s on 16 vCPUs (AMD EPYC).", "r²SCAN single point with electric field gradients (14 atoms, 256 k-points): 21 s on 4 vCPUs (AMD EPYC).", "Together these used 3.3 vCPU-minutes."]}}